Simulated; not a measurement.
{"formula": "SnGeO4", "space_group": "I4_1md", "property": "point defect", "of": {"defect": "interstitial O"}, "method": {"name": "HSE06 supercell at one k-point, with the atoms held where r²SCAN left them after a search in PBEsol, and corrected for its size", "program": "VASP 6.6.1, with our DFT code for the band gap and the permittivities, and pydefect 0.10.1 for the correction"}, "notes": ["Charges from 0 to −2 were calculated, in a supercell of 96 atoms whose images lie 11.0 Å apart. There, at one mean-value k-point, away from Γ, VASP relaxed nine defect structures with PBEsol, and then, with r²SCAN, the best at each charge that the defect held. A relaxation stops, often at its first step in the second functional, once it is predicted to gain under 4 meV more in the first or 8 meV in the second, and that gain is counted. One that runs out of steps may have up to 50 meV left. The size correction (after Kumagai and Oba) uses a static permittivity of 10.1 to 17.8 by axis.", "Only its likeliest places were calculated, so a lower one may have been missed. Only the nearest neighbours are listed, so longer bonds may be left out.", "The remaining notes are on the crystal's structure and ground state.", "The gap of an oxide of Zn, Cd, In or tetravalent Sn in r²SCAN is often half the real one."], "caution": "Some of these results are doubtful; see the notes after them.", "structure": {"cell": {"a": 6.506, "c": 6.074}, "sites": [["Sn", "4a", 0, 0, 0], ["Ge", "4a", 0, 0, 0.497], ["O", "8b", 0, 0.1902, 0.2671], ["O", "8b", 0, 0.1944, 0.7327]], "relaxed_in": "r²SCAN", "starting_structure": "a calculated one from the Alexandria database"}, "values": {"host_band_gap_eV": 3.06, "stable_charges": [0], "further_charges_may_be_stable": true, "transition_levels": []}, "ground_state": {"method": "r²SCAN", "program": "our DFT code", "energy_above_hull_meV_per_atom": 50, "magnetic_order": "none"}, "notes_on_the_results": {"notes": ["VASP then ran HSE06 on two of the defect's structures and on the perfect cell, with the atoms held. Those are the states that were stable in r²SCAN or might become so, and the hybrid hasn't tested any other charge. The valence-band top is the perfect cell's highest level, moved by r²SCAN's step from its k-point to the true top, and the gap of 3.1 eV is HSE06's by our DFT code. These values leave out spin–orbit coupling, which hardly changes the ground state's gap.", "The defect is neutral at every Fermi level, with no level found in the gap. No positive state was found to be stable in the gap. No negative state was found to be stable in the gap.", "Counting from the valence-band top, the study from r²SCAN's energies, in the same gap, has no level in the gap.", "At a charge of 0, it has 1 O at 1.49 Å, and one O atom has moved 0.9 Å away from it.", "At a charge of 0, HSE06 leaves a force of 1.4 eV/Å, net of any in the perfect cell, on an atom, so that state might gain up to some tenths of an eV by relaxing.", "No run was made at a positive charge, since the search stops where PBEsol shows no level of the defect's own for more holes, so such a state isn't ruled out.", "HSE06 often makes so wide a gap too narrow, by a few tenths of an eV or, in the widest, by over 2 eV, so levels may lie further from one edge or both than is given, and one just inside the true gap may be missed."], "on_the_method": {"known_error": "This sort of defect wasn't checked systematically, but donors' levels deeper than 0.1 eV were 0.3 eV from measured ones on average, and anion vacancies' 0.5 eV."}}, "run_times": {"this_property": ["Our DFT code, r²SCAN single point (12 atoms, 4×4×4 k-mesh): 8 s on 4 vCPUs (AMD EPYC).", "Our DFT code, HSE06 single point (12 atoms, 4×4×4 k-mesh): 16 s on 16 vCPUs (AMD EPYC).", "Our DFT code, r²SCAN single point with band energies (12 atoms, 192 k-points, bands at 4 k-points): 11 s on 4 vCPUs (AMD EPYC).", "Our DFT code, r²SCAN DFPT Γ-point phonons, permittivity and Born charges with their ground state (12 atoms, 5×5×5 k-mesh, further k-points of its own for the field's response): 35 s on 16 vCPUs (AMD EPYC).", "pydefect, finite-size charge corrections, 7 runs: 2 s each on 4 vCPUs (Intel Xeon), summing to 14 s.", "Its runs, timed or not, include those on the perfect crystal, and the semilocal search for the defect's structures."]}}